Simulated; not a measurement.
{"formula": "La4CoRu3Si4", "space_group": "P-4m2", "property": "plasma frequency and Fermi velocity", "method": {"name": "r²SCAN", "program": "The DFT code and BoltzTraP2 26.3.1", "known_error": "In our tests on 28 metals, its plasma frequencies missed the measured ones by 13% in the median and were mostly too high, most of all in the magnets Fe and FeSn, at 1.7 and 2.6 times the measured."}, "notes": ["BoltzTraP2 interpolated the bands from 225 irreducible k-points. The sums over the Fermi surface are at 300 K, without spin–orbit coupling. The plasma frequency is Drude's, unscreened. All electrons are taken to have one mean free path λ, which isn't calculated. Correlations that make electrons heavier are left out.", "The remaining notes are on the crystal's structure and ground state.", "r²SCAN puts the magnetic metals Cr, Fe and Co too low in energy beside many of their compounds, so one that has been made can seem unstable, most of all where that element is among its competing phases."], "structure": {"cell": {"a": 4.18, "c": 14.554}, "sites": [["La", "2g", 0, 0.5, 0.1552], ["La", "2g", 0, 0.5, 0.6574], ["Co", "1a", 0, 0, 0], ["Ru", "1b", 0.5, 0.5, 0], ["Ru", "1c", 0.5, 0.5, 0.5], ["Ru", "1d", 0, 0, 0.5], ["Si", "2g", 0, 0.5, 0.4187], ["Si", "2g", 0, 0.5, 0.9183]], "relaxed_in": "r²SCAN", "starting_structure": "a calculated one, made by putting other elements into a structure from the Materials Project or the Crystallography Open Database and relaxing it with the learned potential PET-OMat"}, "values": {"plasma_frequency_eV": 2.6, "rms_fermi_velocity_1e5_m_per_s": 2.93, "resistivity_times_mean_free_path_1e-16_ohm_m2": 23.1, "lowest_plasma_frequency_eV": 2.45, "highest_plasma_frequency_eV": 2.87, "resistivity_times_mean_free_path_along_best_axis_1e-16_ohm_m2": 19.7, "resistivity_times_mean_free_path_along_worst_axis_1e-16_ohm_m2": 25.3}, "ground_state": {"method": "r²SCAN", "program": "dft", "energy_above_hull_meV_per_atom": 14, "magnetic_order": "none"}, "notes_on_the_results": {"notes": ["The plasma frequency is 2.45 eV in the ab plane and 2.87 along c, with a root mean square of 2.60. On their own k-mesh, these sums have 0.64 states per eV and atom at the Fermi level.", "The resistivity times λ is 25.3 × 10⁻¹⁶ Ω m² in the ab plane and 19.7 along c, with a harmonic mean of 23.1."]}, "run_times": {"this_property": ["r²SCAN single point with band energies (12 atoms, 196 k-points, bands at 44 k-points): 44 s on 4 vCPUs (AMD EPYC).", "r²SCAN single point with band energies, 4 runs (12 atoms, 196 k-points): from 19 s (bands at 90 k-points) to 51 s (bands at 320 k-points) on 16 vCPUs (AMD EPYC), summing to 2.4 min.", "BoltzTraP2, band interpolation and Boltzmann transport, 3 runs (12 atoms, 9 bands): from 3 s (44 irreducible k-points) to 3 s (225 irreducible k-points) on 4 vCPUs (AMD EPYC), summing to 9 s.", "Together these used 41 vCPU-minutes."]}}